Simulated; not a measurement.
{"formula": "Zr3Pd4Bi2Sb2", "space_group": "I-42m", "property": "Seebeck coefficient against doping and temperature", "of": {"carriers": "holes"}, "method": {"name": "Boltzmann equation at a constant relaxation time, on HSE06's bands with spin–orbit coupling, as our own script fitted them to its levels and r²SCAN's", "program": "The DFT code and BoltzTraP2 26.3.1", "known_error": "In our tests on 16 doped crystals with gaps under 1 eV in r²SCAN, it missed 66 measured coefficients by 20 μV/K in the median, and nine in ten by under 70."}, "notes": ["BoltzTraP2 interpolated the bands from 194 k-points that symmetry leaves distinct, and misses further points near the edges by about 2 meV.", "In an intermetallic compound of a transition metal, HSE06 can make the gap far too wide.", "The undoped values hang on the gap, and the coefficient above all on the assumption that electrons and holes have the same relaxation time. At 300 K they hold only for a perfect crystal, since a real one's defects can outnumber so few carriers. At 300 K the coefficient can be tens of μV/K off, since the sums count no state over 18 kT from the Fermi level.", "Each mass is that of one parabolic band with as many holes and the same conductivity or Seebeck coefficient. Those are of the holes alone, and count the undoped crystal's own among them.", "While one sign of carrier conducts, the coefficient depends on how the relaxation time changes with energy, and not on its length. The second set of values has scattering in proportion to the density of states, which in doped crystals missed measurements by more, nearly always falling short, and sometimes had the wrong sign.", "The highest power factor is sought among the dopings of 10¹⁷ to 10²¹ per cm³ that give the coefficient the carriers' own sign, and leave the Fermi level within 0.5 eV of the gap.", "Doping only moves the Fermi level in the static crystal's bands, which is crude at 10²¹ per cm³. Phonon drag and polarons are left out, and whether the crystal can be so doped or so heated isn't calculated.", "The remaining notes are on the crystal's structure and ground state.", "Without spin–orbit coupling, the gap in r²SCAN of a compound of Pb, Bi or Po can be far wider than the real one, as it is in PbTe and Bi₂Te₃."], "caution": "Some of these results are doubtful; see the notes after them.", "values": {"net_doping_per_cm3": [1e+18, 1e+19, 1e+20, 1e+21], "seebeck_coefficient_microvolt_per_K": {"300 K": [528, 330, 137, 46], "600 K": [543, 407, 215, 80], "900 K": [13, 373, 270, 109]}, "seebeck_coefficient_with_scattering_by_density_of_states_microvolt_per_K": {"300 K": [502, 306, 116, -6], "600 K": [298, 360, 165, 5], "900 K": [-228, 152, 202, 33]}, "seebeck_coefficient_by_axis_microvolt_per_K": {"a": {"300 K": [529, 331, 136, 37], "600 K": [547, 402, 208, 65], "900 K": [81, 381, 258, 92]}, "c": {"300 K": [495, 303, 178, 109], "600 K": [449, 558, 379, 165], "900 K": [-322, 300, 410, 194]}}, "conductivity_over_relaxation_time_1e18_per_ohm_m_s": {"300 K": [0.046, 0.46, 4.6, 32], "600 K": [0.045, 0.42, 4.1, 29], "900 K": [0.22, 0.41, 3.5, 26]}, "conductivity_over_relaxation_time_by_axis_1e18_per_ohm_m_s": {"a": {"300 K": [0.068, 0.68, 6.7, 42], "600 K": [0.065, 0.61, 5.9, 38], "900 K": [0.28, 0.56, 4.8, 32]}, "c": {"300 K": [0.0029, 0.028, 0.21, 12], "600 K": [0.0056, 0.045, 0.5, 13], "900 K": [0.11, 0.11, 0.85, 13]}}, "undoped_seebeck_coefficient_microvolt_per_K": {"300 K": -283, "600 K": -104, "900 K": -77}, "undoped_seebeck_coefficient_with_scattering_by_density_of_states_microvolt_per_K": {"300 K": -885, "600 K": -421, "900 K": -259}, "undoped_seebeck_coefficient_by_axis_microvolt_per_K": {"a": {"300 K": -224, "600 K": -42, "900 K": -6}, "c": {"300 K": -912, "600 K": -540, "900 K": -383}}, "undoped_conductivity_over_relaxation_time_1e18_per_ohm_m_s": {"300 K": 2.7e-05, "600 K": 0.019, "900 K": 0.23}, "undoped_conductivity_over_relaxation_time_by_axis_1e18_per_ohm_m_s": {"a": {"300 K": 3.7e-05, "600 K": 0.025, "900 K": 0.27}, "c": {"300 K": 6.8e-06, "600 K": 0.007, "900 K": 0.13}}, "undoped_carriers_of_each_sign_per_cm3": {"300 K": 200000000000000.0, "600 K": 1.7e+17, "900 K": 2.5e+18}, "fermi_level_below_the_valence_band_top_eV": {"300 K": [-0.1, -0.04, 0.04, 0.24], "600 K": [-0.25, -0.13, 0.01, 0.22], "900 K": [-0.34, -0.24, -0.06, 0.19]}, "conductivity_mass_in_electron_masses": {"300 K": [0.61, 0.61, 0.62, 0.87], "600 K": [0.67, 0.67, 0.69, 0.96], "900 K": [0.79, 0.79, 0.82, 1.1]}, "seebeck_mass_in_electron_masses": {"300 K": [1.3, 1.3, 1.2, 1.5], "600 K": [1.2, 1.2, 1.2, 1.4], "900 K": [1.2, 1.2, 1.2, 1.3]}, "highest_power_factor_over_relaxation_time_1e10_W_per_m_K2_s": {"300 K": 8.8, "600 K": 21, "900 K": 34}, "doping_at_that_power_factor_per_cm3": {"300 K": 7e+19, "600 K": 3e+20, "900 K": 5e+20}, "seebeck_coefficient_at_that_power_factor_microvolt_per_K": {"300 K": 168, "600 K": 132, "900 K": 156}, "gap_of_these_bands_eV": 0.58}, "structure": {"cell": {"a": 6.389, "c": 12.739}, "sites": [["Zr", "2a", 0, 0, 0], ["Zr", "4d", 0, 0.5, 0.25], ["Pd", "8i", 0.2383, 0.2383, 0.1331], ["Bi", "4c", 0, 0.5, 0], ["Sb", "4e", 0, 0, 0.2604]], "relaxed_in": "r²SCAN", "starting_structure": "a calculated one from the Open Quantum Materials Database"}, "ground_state": {"method": "r²SCAN", "program": "dft", "energy_above_hull_meV_per_atom": 0, "magnetic_order": "none"}, "notes_on_the_results": {"notes": ["The bands are r²SCAN's, corrected by a fit to HSE06's own levels at 35 k-points. Near the edges the fit misses a point that is left out of it by about 4 meV, on average.", "The bands have a gap of 0.58 eV, against a gap of 0.48 eV in r²SCAN with spin–orbit coupling.", "Within 0.3 eV of their top, the valence bands have maxima at the zone-boundary point k = (0.5, 0.5, 0) (2 valleys), at Γ (one valley, 0.12 eV lower) and at Γ (one valley, 0.18 eV lower). Here k is in the reciprocal axes of the conventional cell. Valleys with a barrier of under 15 meV between them count as one.", "The undoped crystal's own electrons and holes change the coefficient by 10 μV/K or more up to 10¹⁸ per cm³ at 600 K and up to 10¹⁹ at 900 K, and the second set's often at heavier doping and lower temperature too. Those values hang on the gap, and on giving electrons and holes the same relaxation time.", "The values without an axis are for grains of all orientations side by side. It can conduct under 5% as well along c as it does at best, so the coefficient there is of little use, and a few carriers of the other sign can set it."]}, "run_times": {"this_property": ["r²SCAN+SOC single point with band energies, 7 runs (11 atoms, 75 k-points): from 12 s (bands at 3 k-points) to 51 s (bands at 51 k-points) on 16 vCPUs, summing to 3.8 min.", "Gaussian-process model of a hybrid's correction to the bands, 3 runs: 1 to 2 s each on 4 vCPUs (AMD EPYC), summing to 5 s.", "HSE06+SOC single point with band energies, 3 runs (11 atoms, 16 k-points, light settings): from 3.0 min to 3.4 min (both of those: bands at 9 k-points) on 16 vCPUs (AMD EPYC), summing to 9.7 min.", "BoltzTraP2, band interpolation and Boltzmann transport (11 atoms, 18 bands, 194 irreducible k-points): 7 s on 4 vCPUs (AMD EPYC).", "BoltzTraP2, band interpolation and search for valleys (11 atoms, 18 bands, 194 irreducible k-points): 4 s on 4 vCPUs (AMD EPYC).", "Together these used 3.6 vCPU-hours."]}}